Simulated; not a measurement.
{"formula": "Cd4TeSe2S", "space_group": "I-42m", "property": "point defect", "of": {"defect": "S vacancy"}, "method": {"name": "HSE06 supercell at one k-point, with the atoms held where r²SCAN+rVV10 left them after a search in PBEsol, and corrected for its size", "program": "VASP 6.6.1, with our DFT code for the band gap and the permittivities, and pydefect 0.10.1 for the correction", "known_error": "Seven anion vacancies' levels were 0.5 eV from measured ones on average."}, "notes": ["Charges from +2 to −2 were calculated, in a supercell of 48 atoms whose images lie 11.5 Å apart. There, at one mean-value k-point, away from Γ, VASP relaxed 13 defect structures with PBEsol, and then, with r²SCAN+rVV10, the best at each charge that the defect held. A relaxation stops, often at its first step in the second functional, once it is predicted to gain under 4 meV more in the first or 8 meV in the second, and that gain is counted. One that runs out of steps may have up to 50 meV left. The size correction (after Kumagai and Oba) uses a static permittivity of 10.0.", "The remaining notes are on the crystal's structure and ground state.", "Without spin–orbit coupling, a narrow gap in r²SCAN+rVV10 of a compound of Sb, Te, Hg or Tl can be too wide as well as too narrow.", "With spin–orbit coupling a gap in r²SCAN+rVV10 is usually too narrow, so it needn't be nearer the real one than the gap without."], "structure": {"cell": {"a": 6.148, "c": 12.239}, "sites": [["Cd", "8i", 0.2318, 0.2318, 0.6266], ["Te", "2a", 0, 0, 0], ["Se", "4d", 0, 0.5, 0.25], ["S", "2b", 0, 0, 0.5]], "relaxed_in": "r²SCAN+rVV10", "starting_structure": "a calculated one from the Alexandria database"}, "values": {"host_band_gap_eV": 1.56, "stable_charges": [2, 0], "transition_levels": [{"charges": "+2/0", "above_valence_band_eV": 1.01, "below_conduction_band_eV": 0.55}]}, "ground_state": {"method": "r²SCAN+rVV10", "program": "our DFT code", "energy_above_hull_meV_per_atom": 11, "magnetic_order": "none"}, "notes_on_the_results": {"notes": ["VASP then ran HSE06 on four of the defect's structures and on the perfect cell, with the atoms held. Those are the states that were stable in r²SCAN or might become so, and the hybrid hasn't tested any other charge. The valence-band top is the perfect cell's highest level, moved by r²SCAN's step from its k-point to the true top, and the gap of 1.6 eV is HSE06's by our DFT code. These values leave out spin–orbit coupling, which narrows the ground state's gap by 0.12 eV.", "As the Fermi level rises through the gap, the defect's charge goes from +2 to 0. (+2/0) lies 1.01 eV above the valence-band top and 0.55 eV below the conduction-band bottom. It takes more than one electron at once (negative U), and there the charge +1 lies 0.48 eV higher by a hydrogen-like estimate. No negative state was found to be stable in the gap (though the crossing (0/−1) lies only 0.32 eV inside the conduction band).", "Counting from the valence-band top, the study from r²SCAN+rVV10's energies, in the same gap, has (+2/0) at 0.73 eV.", "At a charge of +2, its 4 nearest Cd (at first 2.54 Å away) move about 0.7 Å outwards. At a charge of 0, its 4 nearest Cd (at first 2.54 Å away) move about 0.45 Å inwards."]}, "run_times": {"this_property": ["Our DFT code, r²SCAN single point, 2 runs (8 atoms): 5 s (36 k-points) and 15 s (200 k-points) on 4 vCPUs (AMD EPYC).", "Our DFT code, r²SCAN single point with band energies, 2 runs (8 atoms, 36 k-points): 4 s (bands at 3 k-points) and 19 s (bands at 49 k-points) on 4 vCPUs.", "Our DFT code, HSE06 single point (8 atoms, 75 k-points): 49 s on 16 vCPUs (AMD EPYC).", "Our DFT code, r²SCAN single point with band energies (8 atoms, 75 k-points, bands at 4 k-points): 10 s on 4 vCPUs (AMD EPYC).", "Our DFT code, r²SCAN DFPT Γ-point phonons, permittivity and Born charges with their ground state (8 atoms, 5×5×5 k-mesh, 7×7×7 k-mesh for the density and further k-points of its own for the field's response): 66 s on 16 vCPUs (AMD EPYC).", "pydefect, finite-size charge corrections, 16 runs: 2 to 3 s each on 4 vCPUs, summing to 36 s.", "Its runs, timed or not, include those on the perfect crystal, and the semilocal search for the defect's structures."]}}